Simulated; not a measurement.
{"formula": "K2PrZr(PO4)3", "space_group": "P2_13", "property": "electric field gradients and quadrupole couplings", "method": {"name": "r²SCAN", "program": "our DFT code", "known_error": "In our tests on 74 crystals, 83 quadrupole couplings of various elements lay typically 10% from the measured ones, and within 25% four times in five, though small ones can be far off."}, "notes": ["The gradients are for atoms at rest. Vzz is the tensor's principal value of largest size. A coupling is the size of eQVzz/h, for the isotope's tabulated quadrupole moment Q (Stone, IAEA, INDC(NDS)-0833, 2021). A site's number counts its element's sites in the structure's order.", "Any hyperfine field from the 4f moments of Pr is left out.", "The remaining notes are on the crystal's structure and ground state.", "Pr is calculated as trivalent, with its 4f electrons held in the core, so their moment and levels are left out. Its PAW file is pslibrary's, regenerated with an added f projector that was set by agreement with VASP.", "Pr's filled 4f level can really lie above the anions' bands, and narrow the gap greatly.", "The gap in r²SCAN is usually too narrow, unless a real 4f level lies inside it."], "structure": {"cell": {"a": 10.525}, "sites": [["K", "4a", 0.0742, 0.0742, 0.0742], ["K", "4a", 0.3054, 0.3054, 0.3054], ["Pr", "4a", 0.5748, 0.5748, 0.5748], ["Zr", "4a", 0.8541, 0.8541, 0.8541], ["P", "12b", 0.045, 0.7514, 0.1175], ["O", "12b", 0.0078, 0.4806, 0.7062], ["O", "12b", 0.0132, 0.1258, 0.3399], ["O", "12b", 0.0257, 0.855, 0.2167], ["O", "12b", 0.0864, 0.1883, 0.7368]], "relaxed_in": "r²SCAN", "starting_structure": "a calculated one from the Materials Project"}, "values": {"sites": {"K1": {"Vzz_1e21_V_per_m2": 1.86, "asymmetry": 0.0, "Vzz_axis": "along ⟨111⟩", "isotope": "39K", "quadrupole_coupling_size_MHz": 2.71, "highest_NQR_line_MHz": 1.35}, "K2": {"Vzz_1e21_V_per_m2": 0.73, "asymmetry": 0.0, "Vzz_axis": "along ⟨111⟩", "isotope": "39K", "quadrupole_coupling_size_MHz": 1.06, "highest_NQR_line_MHz": 0.531}, "Pr": {"Vzz_1e21_V_per_m2": null}, "Zr": {"Vzz_1e21_V_per_m2": -3.98, "asymmetry": 0.0, "isotope": "91Zr", "quadrupole_coupling_size_MHz": 17.0, "highest_NQR_line_MHz": 5.09}, "P": {"Vzz_1e21_V_per_m2": -2.03, "asymmetry": 0.78}, "O1": {"Vzz_1e21_V_per_m2": 9.09, "asymmetry": 0.17, "isotope": "17O", "quadrupole_coupling_size_MHz": 5.63, "highest_NQR_line_MHz": 1.68}, "O2": {"Vzz_1e21_V_per_m2": 8.2, "asymmetry": 0.11, "isotope": "17O", "quadrupole_coupling_size_MHz": 5.08, "highest_NQR_line_MHz": 1.52}, "O3": {"Vzz_1e21_V_per_m2": 8.1, "asymmetry": 0.07, "isotope": "17O", "quadrupole_coupling_size_MHz": 5.01, "highest_NQR_line_MHz": 1.5}, "O4": {"Vzz_1e21_V_per_m2": 9.08, "asymmetry": 0.23, "isotope": "17O", "quadrupole_coupling_size_MHz": 5.62, "highest_NQR_line_MHz": 1.67}}}, "ground_state": {"method": "r²SCAN", "program": "our DFT code", "energy_above_hull_meV_per_atom": 25, "magnetic_order_without_4f_moments": "none"}, "notes_on_the_results": {"notes": ["In 10²¹ V/m², Vzz comes out as +8.76 (asymmetry 0.00) at Pr. That isn't given as a value, since the 4f electrons are frozen as a round shell, which leaves out their own gradient."]}, "run_times": {"this_property": ["Our DFT code, r²SCAN single point with electric field gradients (76 atoms, 32 k-points): 33 s on 16 vCPUs (Intel Xeon)."]}}